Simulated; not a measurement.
{"conductor": "NiSi (MnP type)", "space_group": "Pnma", "boundary": "(101) twin boundary", "disorientation_deg": 85, "guest": "Al in place of Si", "series": ["The resistance that guests add to the (101) twin boundary of NiSi (MnP type)", "The resistance that Al adds to conductors' grain boundaries"], "method": "Landauer transmission at zero bias between two semi-infinite perfect crystals, from plane-wave PAW DFT in our DFT code, in r²SCAN, PBEsol and LAK (the meta-GGA of Lebeda, Aschebrock and Kümmel), all on one structure. The junction's potential comes from a slab of 212 atoms, with about 15 Å or more of each crystal, k-points that span 38 Å or more, a Gaussian smearing of 0.1 eV and no search for lower electronic states. Each crystal's potential comes from a bulk run of its own. The plane waves fade out smoothly around 480 eV in r²SCAN, 360 eV in PBEsol and 570 eV in LAK. The conductance per area, G, is averaged over the electrons' energies at 300 K, with the atoms at rest, and is summed over 488 inequivalent k-points in r²SCAN, which the program refined. With G₁ and G₂ the perfect crystals' ballistic conductances, the specific resistance is 1/G − (1/G₁ + 1/G₂)/2, a formula that takes the arriving electrons' directions to be randomised. 1 fΩ m² is 10⁻¹⁵ Ω m². Those sizes and methods are of the cell with 1.98 guests per nm². The clean boundary has the same cutoffs, in its own repeat.", "structure_found_by": "The clean boundary is flat, ordered and at 0 K. 978 trials on interatomic potentials, ranked by the learned potential PET-MAD, proposed its forms, at the crystal's own composition. r²SCAN relaxed the best in a periodic bicrystal, whose boundaries are about 13 Å apart, and this is the lowest that ended soundly, or the simplest that ties with it. It was then set between two perfect crystals at r²SCAN's lattice, which were held at the offset of that bicrystal's grains, and r²SCAN relaxed the 20 Å between them again, in a slab with about 7 Å or more of each. At 0.99 guests per nm², a learned potential proposed the guest's sites, r²SCAN relaxed 8 of them, and the lowest sound one was taken. Each denser cell starts from that site in a smaller repeat, with no new search, so it needn't be the lowest form at its coverage, and whether it would form wasn't calculated. Every cell was relaxed as a bicrystal with guests at one of its two boundaries, whose grains could part and slide, and then between perfect crystals as the clean one was. The guests are an ordered array, and not a random one. The dilute guest had no moment over 0.1 μB, so no cell has spin.", "tests": "On 15 ordered grain boundaries in 11 conductors, 25 Å of each crystal in the slab changed the resistance by at most 0.5%. Relaxing a region about 10 Å thicker around each of those boundaries changed its resistance by at most 2%. As a second code, SIESTA with TBtrans repeated 200 of our smaller ordered boundaries in PBEsol, on the same structures and by the same formula. Of those, 95 had a guest, and 183 were drawn at random. It gave no result on 2 more. Our DFT code's whole resistance differed from SIESTA's by a median 1.3%, and by at most 20%. In seven null tests, in which the guest was the host's own atom in a shaken supercell, the resistance came within 1.5% of the clean boundary's, and our margin for a real change is twice that. Without the refined run, what the guests add in the main method moved by a median 0.2% of the clean boundary's resistance, and by at most 3%, in 51 cells of 19 cases. A null test at copper's coherent twin was then 3.6% off, so without that run the margin is 7% at a boundary that reflects under a tenth.", "lab_check": "We found no usable measurement of what a known amount of an impurity adds to a boundary's resistance. On elemental metals' clean boundaries this method missed its lab check, as in earlier studies, since real polycrystals resisted up to several times as much.", "doubts": ["Some of these results are doubtful; see the notes after them."], "the_dilute_site": {"about": "In r²SCAN, PBEsol and RPBE, on r²SCAN's structures, scaled to each method's lattice, at a fixed length and at 0 K. A negative energy favours the boundary over the guest's lowest such site in the bulk. In 20 tests, twice the area moved such an energy by about 0.04 eV on average (3 to 6% of the mean size), and by 0.2 eV at most. The lab check above isn't of these energies.", "sort": "in place of Si", "distance_from_the_boundary's_plane_A": 0.29, "segregation_energy_eV": {"r²SCAN": -0.14, "PBEsol": -0.14, "RPBE": -0.13}}, "by_coverage": [{"guests_per_nm2": 0.99, "guests'_spacing_along_their_rows_and_between_those_A": [10.1, 10.0], "doubts": ["Some of these results are doubtful; see the notes after them."], "results": {"r²SCAN": {"specific_resistance_fOhm_m2": 1.87, "conductance_per_fOhm_m2": 0.2877, "perfect_crystal's_ballistic_conductance_per_fOhm_m2": 0.624, "percent_of_channels_reflected": 53.9, "program's_estimate_of_the_k_sum's_error_in_the_conductance_percent": 0.8}, "PBEsol": {"specific_resistance_fOhm_m2": 1.8, "conductance_per_fOhm_m2": 0.2958, "perfect_crystal's_ballistic_conductance_per_fOhm_m2": 0.632, "percent_of_channels_reflected": 53.2, "program's_estimate_of_the_k_sum's_error_in_the_conductance_percent": 0.8}, "LAK": {"specific_resistance_fOhm_m2": 1.97, "conductance_per_fOhm_m2": 0.2791, "perfect_crystal's_ballistic_conductance_per_fOhm_m2": 0.618, "percent_of_channels_reflected": 54.9, "program's_estimate_of_the_k_sum's_error_in_the_conductance_percent": 0.8}}, "clean_boundary's_specific_resistance_fOhm_m2": {"r²SCAN": 1.67, "PBEsol": 1.61, "LAK": 1.75}, "added_resistance_fOhm_m2": {"r²SCAN": 0.2, "PBEsol": 0.19, "LAK": 0.21}, "added_as_percent_of_the_clean": {"r²SCAN": 12, "PBEsol": 12, "LAK": 12}, "agreement": "All 3 methods with a value have it raise the resistance, by 12%.", "in_r²SCAN": {"guest's_neighbours_within_1.25_times_its_shortest_bonds_A": {"Ni": [2.39, 2.39, 2.42, 2.45, 2.45, 2.94], "Si": [2.71, 2.71]}, "widening_over_the_clean_boundary_A": 0.01, "grains'_slide_from_the_start_A": 0.0, "largest_change_in_a_distance_under_3.5_A_from_the_start_A": 0.0, "guest's_Bader_charge_e": 1.95}, "notes_on_the_results": {"doubts": ["In r²SCAN and PBEsol and LAK this cell or the clean one lacks the second, refined self-consistent run, so their difference is less sure."]}}, {"guests_per_nm2": 1.98, "guests'_spacing_along_their_rows_and_between_those_A": [6.7, 7.6], "doubts": ["Some of these results are doubtful; see the notes after them."], "results": {"r²SCAN": {"specific_resistance_fOhm_m2": 2.05, "conductance_per_fOhm_m2": 0.2741, "perfect_crystal's_ballistic_conductance_per_fOhm_m2": 0.624, "percent_of_channels_reflected": 56.1, "program's_estimate_of_the_k_sum's_error_in_the_conductance_percent": 0.6}, "PBEsol": {"specific_resistance_fOhm_m2": 1.96, "conductance_per_fOhm_m2": 0.2819, "perfect_crystal's_ballistic_conductance_per_fOhm_m2": 0.632, "percent_of_channels_reflected": 55.4, "program's_estimate_of_the_k_sum's_error_in_the_conductance_percent": 0.7}, "LAK": {"specific_resistance_fOhm_m2": 2.14, "conductance_per_fOhm_m2": 0.2665, "perfect_crystal's_ballistic_conductance_per_fOhm_m2": 0.619, "percent_of_channels_reflected": 56.9, "program's_estimate_of_the_k_sum's_error_in_the_conductance_percent": 0.6}}, "clean_boundary's_specific_resistance_fOhm_m2": {"r²SCAN": 1.67, "PBEsol": 1.61, "LAK": 1.75}, "added_resistance_fOhm_m2": {"r²SCAN": 0.37, "PBEsol": 0.36, "LAK": 0.38}, "added_as_percent_of_the_clean": {"r²SCAN": 22, "PBEsol": 22, "LAK": 22}, "agreement": "All 3 methods with a value have it raise the resistance, by 22%.", "in_r²SCAN": {"guest's_neighbours_within_1.25_times_its_shortest_bonds_A": {"Ni": [2.39, 2.39, 2.41, 2.44, 2.44], "Si": [2.71, 2.71]}, "widening_over_the_clean_boundary_A": 0.02, "grains'_slide_from_the_start_A": 0.02, "largest_change_in_a_distance_under_3.5_A_from_the_start_A": 0.07, "guest's_Bader_charge_e": 1.95}, "notes_on_the_results": {"doubts": ["In r²SCAN and PBEsol and LAK this cell or the clean one lacks the second, refined self-consistent run, so their difference is less sure."]}}], "the_boundary": {"about": "In r²SCAN, for the clean boundary in the periodic bicrystal. A bond joins unlike atoms within 2.94 Å. An atom is disturbed if its neighbours lie, as a root mean square, over a tenth of the shortest bond from their places in either grain.", "lattice_constants_A": [5.111, 3.345, 5.569], "energy_J_m2": 0.573, "excess_volume_A3_per_A2": 0.15, "repeat's_area_A2": 50.6, "the_boundary's_plane_is": "a glide plane", "disturbed_atoms_per_nm2": 39.6, "net_bonds_missing_per_nm2": 7.9, "shortest_distances_A": {"bicrystal": {"Ni–Ni": 2.54, "Ni–Si": 2.23, "Si–Si": 2.62}, "bulk": {"Ni–Ni": 2.64, "Ni–Si": 2.26, "Si–Si": 2.65}}}, "structure_at_1.98_guests_per_nm2": {"guest's_place_among_the_atoms_between_counted_from_0": 40, "repeat_in_the_plane_A": [[6.6893, 0.0, 0.0], [0.0, 7.5588, 0.0]], "lower_crystal": {"fills_the_heights_below_A": 3.574, "vectors_A": [[3.3447, 0.0, 0.0], [0.0, 7.5588, 0.0], [0.0, -3.4559, 3.7655]], "atoms_A": [["Ni", -0.835, 4.369, 5.524], ["Ni", 0.837, 0.643, 5.466], ["Ni", 0.837, -0.584, 7.809], ["Ni", -0.835, 3.143, 7.866], ["Si", -0.835, 1.293, 3.888], ["Si", 0.837, 2.853, 6.307], ["Si", 0.837, 2.492, 9.444], ["Si", -0.835, 0.933, 7.025]]}, "atoms_between_A": [["Si", 5.855, 1.293, 3.89], ["Si", 2.508, 1.293, 3.89], ["Ni", 0.837, 2.869, 4.051], ["Ni", 4.181, 2.87, 4.047], ["Ni", 5.854, 6.599, 4.102], ["Ni", 2.509, 6.599, 4.102], ["Ni", 0.837, 0.644, 5.478], ["Ni", 4.181, 0.642, 5.469], ["Ni", 5.853, 4.366, 5.523], ["Ni", 2.51, 4.366, 5.523], ["Si", 0.837, 5.947, 5.677], ["Si", 4.181, 5.948, 5.679], ["Si", 0.837, 2.859, 6.322], ["Si", 4.181, 2.852, 6.311], ["Si", 5.85, 0.93, 7.042], ["Si", 2.513, 0.93, 7.042], ["Si", 5.85, 5.393, 7.65], ["Si", 2.512, 5.393, 7.65], ["Ni", 4.181, 6.973, 7.805], ["Ni", 0.837, 6.975, 7.808], ["Ni", 5.844, 3.135, 7.877], ["Ni", 2.519, 3.135, 7.877], ["Ni", 0.837, 4.772, 9.185], ["Ni", 4.181, 4.748, 9.21], ["Ni", 5.845, 0.929, 9.298], ["Ni", 2.518, 0.929, 9.298], ["Si", 0.836, 2.479, 9.439], ["Si", 4.181, 2.5, 9.518], ["Si", 4.181, 6.955, 10.066], ["Si", 0.836, 6.975, 10.087], ["Si", 5.86, 5.057, 10.781], ["Si", 2.502, 5.058, 10.781], ["Ni", 0.836, 3.517, 11.406], ["Si", 5.854, 1.974, 11.517], ["Si", 2.508, 1.974, 11.517], ["Ni", 4.181, 3.586, 11.571], ["Ni", 2.544, 7.238, 11.591], ["Ni", 5.818, 7.238, 11.591], ["Ni", 2.154, 4.922, 13.008], ["Ni", 6.207, 4.922, 13.008], ["Al", 4.181, 6.188, 13.062], ["Si", 0.836, 6.864, 13.066], ["Si", 4.181, 2.437, 13.545], ["Si", 0.836, 3.051, 13.63], ["Ni", 6.096, 1.157, 13.69], ["Ni", 2.265, 1.157, 13.69], ["Ni", 5.726, 3.406, 15.046], ["Ni", 2.635, 3.406, 15.046], ["Si", 2.523, 5.733, 15.153], ["Si", 5.838, 5.733, 15.153], ["Ni", 4.18, 7.34, 15.176], ["Ni", 0.836, 7.307, 15.263], ["Si", 2.51, 1.249, 15.937], ["Si", 5.851, 1.249, 15.937], ["Si", 0.836, 3.177, 16.541], ["Si", 4.18, 3.152, 16.662], ["Si", 4.18, 6.245, 17.181], ["Si", 0.835, 6.248, 17.219], ["Ni", 5.863, 4.682, 17.368], ["Ni", 2.497, 4.682, 17.367], ["Ni", 0.836, 0.979, 17.496], ["Ni", 4.18, 0.95, 17.503], ["Ni", 2.511, 6.896, 18.804], ["Ni", 5.849, 6.896, 18.804], ["Ni", 0.836, 3.179, 18.856], ["Ni", 4.18, 3.179, 18.896], ["Si", 2.505, 1.597, 19.042], ["Si", 5.855, 1.598, 19.042], ["Si", 2.504, 4.693, 19.633], ["Si", 5.856, 4.693, 19.633], ["Si", 0.835, 6.619, 20.363], ["Si", 4.18, 6.616, 20.364], ["Si", 0.835, 2.155, 21.001], ["Si", 4.18, 2.148, 21.015], ["Ni", 5.853, 0.569, 21.16], ["Ni", 2.507, 0.569, 21.16], ["Ni", 0.835, 4.407, 21.205], ["Ni", 4.18, 4.405, 21.206], ["Ni", 5.854, 2.803, 22.581], ["Ni", 2.506, 2.803, 22.581], ["Ni", 0.835, 6.631, 22.632], ["Ni", 4.18, 6.63, 22.631], ["Si", 5.852, 5.055, 22.792], ["Si", 2.507, 5.055, 22.792]], "upper_crystal": {"fills_the_heights_above_A": 23.109, "vectors_A": [[-3.3447, 0.0, 0.0], [0.0, -7.5588, 0.0], [0.0, 3.4559, 3.7655]], "atoms_A": [["Ni", 7.524, 3.178, 18.874], ["Ni", 5.852, 6.904, 18.816], ["Ni", 5.852, 8.131, 21.159], ["Ni", 7.524, 4.405, 21.217], ["Si", 7.524, 6.254, 17.238], ["Si", 5.852, 4.695, 19.657], ["Si", 5.852, 5.055, 22.795], ["Si", 7.524, 6.614, 20.376]]}}, "notes_on_the_results": {"doubts": ["Few or none of the search's random starts led straight to this form, so a lower one may well exist."]}, "run_times": ["r²SCAN relaxation between two leads, in our DFT code (148 atoms): 13 s on one H200.", "r²SCAN relaxation of a bicrystal and its third vector, in our DFT code, 2 runs (112 to 224 atoms): 13 to 16 s each on one H100.", "r²SCAN relaxation of a bicrystal and its third vector, in our DFT code, 2 runs (112 to 224 atoms): 32 to 136 s each on 32 vCPUs (AMD EPYC, Intel Xeon).", "r²SCAN relaxation between two leads, in our DFT code, 2 runs (148 to 296 atoms): 16 to 26 s each on one H100.", "r²SCAN transmission in our DFT code (424 atoms): 659 s on one H100.", "PBEsol transmission in our DFT code (424 atoms): 516 s on one H100.", "LAK transmission in our DFT code (424 atoms): 1,044 s on one H100.", "r²SCAN transmission in our DFT code, 2 runs (212 atoms): 3,014 to 3,099 s each on 32 vCPUs (AMD EPYC 9755, Intel Xeon).", "PBEsol transmission in our DFT code, 2 runs (212 atoms): 2,240 to 3,132 s each on 32 vCPUs (AMD EPYC, AMD EPYC 9755).", "LAK transmission in our DFT code, 2 runs (212 atoms): 4,368 to 7,864 s each on 32 vCPUs (AMD EPYC 9755, Intel Xeon)."]}